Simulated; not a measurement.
{"subject": "SiGe with Ga on 0.926% of the Ge sites (2.2×10²⁰ cm⁻³)", "series": ["Dopants on 0.926% of the Ge sites of SiGe (2.2×10²⁰ cm⁻³)", "Ga on Ge in SiGe"], "host": {"name": "SiGe", "space_group": "F-43m", "conventional_vectors_ang": {"a": [5.547, 0.0, 0.0], "b": [0.0, 5.547, 0.0], "c": [0.0, 0.0, 5.547]}, "about": "Its lattice was relaxed beforehand in our DFT code, with r²SCAN. It's an ordered model of an alloy whose real crystals are usually disordered.", "conduction_edge_at": "0.83 of the way from Γ to X", "valence_edge_at": "Γ"}, "cell": {"about": "One neutral dopant in a periodic cell with the undoped lattice, so the dopants form an ordered array, all of them substitutional, with no pairs, clusters or compensating defects. It doesn't show whether so much can be dissolved, or how much of it would be active in a real sample. In particular, one neutral dopant can't form a negative DX centre by taking another's electron.", "formula": "Ge107Si108Ga", "nearest_dopants_apart_ang": 16.6, "vectors_ang": [[16.64, 0.0, 0.0], [0.0, 16.64, 0.0], [0.0, 0.0, 16.64]]}, "structure": {"method": "r²SCAN in VASP 6.6.1 (our patched build), on a k-mesh of 3×3×3, through Γ, with our own optimiser. PBEsol first relaxed 6 starts with no symmetry in a cell of 64 atoms: the dopant on its site, with its neighbours moved out or in, with a bond broken in either of two ways, and shaken. r²SCAN then relaxed the lowest few there, each with the symmetry that it nearly had, and the best once more with no symmetry and a bond stretched. The lowest, and up to three others that might be lower at this concentration, were then relaxed in this cell. A form with less symmetry is taken only if it's lower by about 0.03 eV. In r²SCAN, a dopant whose valence differs from the replaced atom's began with a moment, and unless one is given lost it, or was lower without it. A hybrid's own relaxation, which wasn't run, might trap a carrier that this leaves free.", "site": "Ge site, beside 4 Si", "point_group": "-43m", "keeps_the_site's_symmetry": true, "dopant's_move_ang": 0.0, "bonds_ang": ["Si 2.382", "Si 2.382", "Si 2.382", "Si 2.382"], "the_replaced_atom's_bonds_ang": ["Si 2.402", "Si 2.402", "Si 2.402", "Si 2.402"], "atoms_near_the_dopant_ang": ["Ga 0.000 0.000 0.000", "Si -1.375 -1.375 1.375", "Si -1.375 1.375 -1.375", "Si 1.375 -1.375 -1.375", "Si 1.375 1.375 1.375", "Ge 0.015 2.771 2.771", "Ge -0.015 2.771 -2.771", "Ge -0.015 -2.771 2.771", "Ge 0.015 -2.771 -2.771", "Ge 2.771 0.015 2.771", "Ge 2.771 -0.015 -2.771", "Ge 2.771 2.771 0.015", "Ge 2.771 -2.771 -0.015", "Ge -2.771 -0.015 2.771", "Ge -2.771 0.015 -2.771", "Ge -2.771 2.771 -0.015", "Ge -2.771 -2.771 0.015"]}, "lattice_strain": {"method": "r²SCAN in VASP 6.6.1 (our patched build): the doped cell's stress, less the undoped cell's and corrected for the plane waves' cutoff and the forces left on its atoms, over the host's stiffness. This is the strain that would free the cell, to first order, averaged over the dopant's orientations. It includes the free carriers' own effect. The bands below are at the undoped lattice, and the gap's further change is the undoped host's under this strain, in r²SCAN.", "known_error": "Against measured lattices, for 17 dopants in Si, Ge, diamond, GaAs, GaSb and two oxides, the median error in the strain over the dopants' density was 0.25 Å³, or 9%, with every sign right, which passed our check. In those oxides, Nb's in SrTiO₃ was 1% too large, and Sn's in In₂O₃ 37% too small. It has no layered host.", "mean_linear_strain_percent": 0.003, "linear_strain_over_the_dopants'_density_ang3": 0.16, "gap's_further_change_eV": 0.0}, "bands": {"method": "Each method is a self-consistent run in VASP 6.6.1 (our patched build) on the structure above, with a Gaussian smearing of 0.08 eV and no spin–orbit coupling. Our own script unfolds its orbitals by projecting them on the host's Bloch states. A doped cell's band edge is where most of the weight of the host's edge state has gone, so the dopant's own states may lie in the gap beyond it. Where the dopant splits degenerate states, an edge or valley is the mean of those that fold onto one k-point of the cell. Changes are from the same cell with no dopant, and an edge's own shift is against the mean potential at the cores of the host's atoms beyond the dopant's neighbours. A share on an atom is that of the weight within all the atoms' spheres. Carriers count as free where over half of their orbital (or 35%, if that gives a whole number of them) lies on the host's few states nearest the edge, or nearly all on its nearest dozen, and the edge itself holds some. Two filled orbitals that share one such state evenly count as one. The plane waves reach 430 eV, with the PAW files Ga_d_GW, Ge_GW and Si_GW. The undoped host's Fermi surface for that many carriers comes from fine k-meshes of its primitive cell, in the same method, at 0 K, and gives the rigid bands' values. The unfolded band's shift and slope at 4 pairs of k-points then give the values with the dopant, and those with the same carriers in a uniform background in its place. Those points lie away from the array's Bragg planes, on HSE06's surface for the nearest of 0.5, 1, 2 or 3 carriers in the cell. An ordered array also slows an orbital just by mixing in the host's states that it folds nearby, as a random alloy wouldn't. So the slope is divided by that which the same mixture of up to 14 of the nearest would have in the rigid bands. The Fermi level and the edges keep the array's repulsion between those states, except among nearly level ones, whose mean is taken. The optical mass is ne²/ε₀ωp², with ωp unscreened, so a measured plasma edge lies lower by about √ε∞. It has no enhancement by phonons. None of these functionals has the carriers' dynamical screening, which narrows a real doped crystal's gap, and only the hybrid has part of their exchange. The array folds host states near the valence edge onto each other, and the dopant's self-consistent potential mixes them. The scattering potential is the root-mean-square matrix element between those that first become nearly level, about 0.14 eV from the edge and 0.38 Å⁻¹ apart, times the cell's volume. Where a second band is nearly level at the same wavevector, the mean includes the element with it too, which may be zero by symmetry. In the Born approximation the rate of scattering between them goes as its square. It isn't a mobility, and says nothing of scattering between other states. It's left out where the dopant mixes them strongly with further levels.", "known_error": "The masses missed our check against measured plasma energies: for 10 pairs of host and dopant, HSE06's median error was 32%, and the meta-GGAs' 19 to 34%. In HSE06, Mo in In₂O₃ got no mass, and counts as a miss. P in Ge was within 1%, Sn in In₂O₃ about 10% too light, C in GaAs 45% too heavy, and Nb in SrTiO₃ 65% too light. Two labs' masses for Al in ZnO themselves differ by a factor of 1.8. The rise of the absorption edge, or of the Fermi level over the valence edge, missed our check: for 10 donors in oxides and GaN, HSE06's was always above the measured one, by a median of 0.24 eV, or 82%, and the meta-GGAs' by 0.23 to 0.29 eV. It had the right order in 39 of the 41 pairs of one lab's samples that differ by over 0.05 eV. The gap's narrowing by carriers missed our check: for Si in β-Ga₂O₃ and Zn in GaAs, HSE06 gave only about 12% of that inferred from measurements, and the meta-GGAs about 5%. In our tests on F in ZnO and Al in Si, a cutoff of 620 eV with finer grids moved the meta-GGAs' change of gap, Fermi level and mass by at most 1%. For Al in 54 atoms of Si, a finer k-mesh moved HSE06's by 3%, 1% and under 1%. The array's shape matters. For 147 dopants in two shapes of cell, scaled to one concentration, r²SCAN's change of gap differed by a median of 0.012 eV (28% of it), and for one in ten by over 0.04 eV, or more than its own size. Between two shapes of cell, for 120 donors and acceptors in r²SCAN, the dopant's effect on the Fermi level differed by a median of 0.006 eV (2% of its depth), and for one in ten by over 0.04 eV (9%). Its effect on the mass differed by under 4% of the mass for nine in ten.", "r²SCAN, a meta-GGA": {"k_mesh": "3×3×3, through Γ", "spin": "It was run without spin.", "outcome": "Each dopant gives 1 free hole to the host's valence band, or 2.2×10²⁰ cm⁻³.", "undoped_gap_eV": 0.774, "gap_change_eV": -0.023, "conduction_edge": {"shift_eV": 0.017, "weight_kept_percent": 99, "on_the_dopant_percent": 0.3}, "valence_edge": {"shift_eV": 0.039, "weight_kept_percent": 98, "on_the_dopant_percent": 1.4}, "next_valleys": [{"band": "conduction", "at": "L", "from_the_edge_when_undoped_eV": 0.421, "change_eV": 0.002}], "free_holes": {"with_the_dopant": {"fermi_level_below_the_valence_edge_eV": 0.133, "fermi_level_below_the_conduction_edge_eV": 0.884, "optical_mass_in_electron_masses": 0.282, "unscreened_plasma_energy_eV": 1.03}, "undoped_in_a_uniform_background": {"gap_change_eV": 0.005, "fermi_level_below_the_valence_edge_eV": 0.137, "optical_mass_in_electron_masses": 0.28, "unscreened_plasma_energy_eV": 1.03}, "undoped_with_rigid_bands": {"fermi_level_below_the_valence_edge_eV": 0.137, "optical_mass_in_electron_masses": 0.28, "unscreened_plasma_energy_eV": 1.03, "states_at_the_fermi_level_per_eV_cm3": 2.5e+21}, "rigid_bands'_change_with_spin_orbit_coupling": {"fermi_level's_depth_eV": 0.051, "optical_mass_percent": 19}}, "band_at_the_fermi_surface": {"slope_over_the_undoped_band's": 0.99, "at_each_pair_of_k_points": [0.99, 0.99, 0.99, 0.99], "with_only_the_seven_nearest_put_down_to_the_array": 0.99, "with_the_array's_own_slowing": 0.98, "weight_kept_percent": 95, "on_the_dopant_percent": 1.7, "mostly_in_its_shell": "p", "on_the_replaced_atom_when_undoped_percent": 0.6}, "scattering_potential_for_holes_eV_ang3": 86.0}, "TASK, a meta-GGA made for band gaps": {"k_mesh": "3×3×3, through Γ", "spin": "It was run without spin.", "outcome": "Each dopant gives 1 free hole to the host's valence band, or 2.2×10²⁰ cm⁻³.", "undoped_gap_eV": 1.106, "gap_change_eV": -0.026, "conduction_edge": {"shift_eV": 0.018, "weight_kept_percent": 99, "on_the_dopant_percent": 0.3}, "valence_edge": {"shift_eV": 0.044, "weight_kept_percent": 98, "on_the_dopant_percent": 1.5}, "next_valleys": [{"band": "conduction", "at": "L", "from_the_edge_when_undoped_eV": 0.541, "change_eV": 0.002}], "free_holes": {"with_the_dopant": {"fermi_level_below_the_valence_edge_eV": 0.149, "fermi_level_below_the_conduction_edge_eV": 1.228, "optical_mass_in_electron_masses": 0.259, "unscreened_plasma_energy_eV": 1.08}, "undoped_in_a_uniform_background": {"gap_change_eV": 0.005, "fermi_level_below_the_valence_edge_eV": 0.153, "optical_mass_in_electron_masses": 0.256, "unscreened_plasma_energy_eV": 1.08}, "undoped_with_rigid_bands": {"fermi_level_below_the_valence_edge_eV": 0.153, "optical_mass_in_electron_masses": 0.256, "unscreened_plasma_energy_eV": 1.08, "states_at_the_fermi_level_per_eV_cm3": 2.2e+21}}, "band_at_the_fermi_surface": {"slope_over_the_undoped_band's": 0.99, "at_each_pair_of_k_points": [0.99, 0.99, 0.99, 0.99], "with_only_the_seven_nearest_put_down_to_the_array": 0.99, "with_the_array's_own_slowing": 0.97, "weight_kept_percent": 95, "on_the_dopant_percent": 1.8, "mostly_in_its_shell": "p", "on_the_replaced_atom_when_undoped_percent": 0.6}, "scattering_potential_for_holes_eV_ang3": 98.0}, "LAK, a meta-GGA made for gaps and bonding": {"k_mesh": "3×3×3, through Γ", "spin": "It was run without spin.", "outcome": "Each dopant gives 1 free hole to the host's valence band, or 2.2×10²⁰ cm⁻³.", "undoped_gap_eV": 1.112, "gap_change_eV": -0.026, "conduction_edge": {"shift_eV": 0.017, "weight_kept_percent": 99, "on_the_dopant_percent": 0.3}, "valence_edge": {"shift_eV": 0.043, "weight_kept_percent": 97, "on_the_dopant_percent": 1.6}, "next_valleys": [{"band": "conduction", "at": "L", "from_the_edge_when_undoped_eV": 0.451, "change_eV": 0.002}], "free_holes": {"with_the_dopant": {"fermi_level_below_the_valence_edge_eV": 0.129, "fermi_level_below_the_conduction_edge_eV": 1.215, "optical_mass_in_electron_masses": 0.3, "unscreened_plasma_energy_eV": 1.0}, "undoped_in_a_uniform_background": {"gap_change_eV": 0.004, "fermi_level_below_the_valence_edge_eV": 0.134, "optical_mass_in_electron_masses": 0.296, "unscreened_plasma_energy_eV": 1.01}, "undoped_with_rigid_bands": {"fermi_level_below_the_valence_edge_eV": 0.134, "optical_mass_in_electron_masses": 0.296, "unscreened_plasma_energy_eV": 1.01, "states_at_the_fermi_level_per_eV_cm3": 2.5e+21}}, "band_at_the_fermi_surface": {"slope_over_the_undoped_band's": 0.99, "at_each_pair_of_k_points": [0.99, 0.99, 0.99, 0.99], "with_only_the_seven_nearest_put_down_to_the_array": 0.98, "with_the_array's_own_slowing": 0.97, "weight_kept_percent": 94, "on_the_dopant_percent": 1.9, "mostly_in_its_shell": "p", "on_the_replaced_atom_when_undoped_percent": 0.5}, "scattering_potential_for_holes_eV_ang3": 95.0}, "no_result": {"HSE06": "It wasn't run in this cell."}, "agreement": "The methods agree on the number of free carriers. At the undoped lattice the gap narrows in r²SCAN, TASK and LAK. Against the rigid bands', the optical mass changes by no more than 8% in r²SCAN, TASK and LAK."}, "run_times": ["PBEsol relaxation of a doped cell in VASP, 6 runs (64 atoms): 216 to 365 s each on 8 vCPUs (AMD EPYC, Intel Xeon).", "r²SCAN relaxation of a doped cell in VASP (64 atoms): 905 s on 16 vCPUs (AMD EPYC).", "r²SCAN relaxation of a doped cell in VASP, 2 runs (64 to 216 atoms): 1,263 to 2,307 s each on 32 vCPUs (AMD EPYC, Intel Xeon).", "r²SCAN bands of the doped cell in VASP (216 atoms): 4,413 s on 32 vCPUs (AMD EPYC).", "r²SCAN bands of the undoped cell in VASP (216 atoms): 4,350 s on 32 vCPUs (AMD EPYC).", "r²SCAN bands of the undoped cell with carriers in a uniform background in VASP (216 atoms): 5,302 s on 32 vCPUs (AMD EPYC).", "TASK bands of the doped cell in VASP (216 atoms): 5,624 s on 32 vCPUs (AMD EPYC).", "TASK bands of the undoped cell in VASP (216 atoms): 3,638 s on 32 vCPUs (AMD EPYC).", "TASK bands of the undoped cell with carriers in a uniform background in VASP (216 atoms): 2,939 s on 32 vCPUs (AMD EPYC).", "LAK bands of the doped cell in VASP (216 atoms): 5,179 s on 32 vCPUs (AMD EPYC).", "LAK bands of the undoped cell in VASP (216 atoms): 3,321 s on 32 vCPUs (AMD EPYC).", "LAK bands of the undoped cell with carriers in a uniform background in VASP (216 atoms): 5,214 s on 32 vCPUs (AMD EPYC).", "r²SCAN stress of the doped cell in VASP (216 atoms): 4,824 s on 32 vCPUs (AMD EPYC).", "r²SCAN stress of the undoped cell in VASP (216 atoms): 3,631 s on 32 vCPUs (AMD EPYC)."]}